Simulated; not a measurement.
{"property": "how strain changes a hop's barrier", "host": "zinc-blende GaSb", "formula": "GaSb", "defect": "an interstitial Cu", "symbol": "Cu_i", "method": "Plane-wave PAW DFT, in a supercell of 256 sites with one k-point away from Γ, Gaussian smearing of 0.01 eV and no symmetry, at 0 K and without vibrations, dispersion or spin–orbit coupling. The starts are the lowest form and the highest saddle of the lowest path for long-range travel that a search with elastic bands had found in r²SCAN, without strain and with an older build. r²SCAN relaxed the atoms to 0.005 eV/Å without strain, and to 0.01 at each strain of the series. The saddle, to twice those forces, came from a minimum-mode search that tested its curvature and order once but not its ends, and was mostly followed by relaxations across that mode and our own Newton steps along it. HSE06 and PBEsol each moved the atoms again, without strain. Each method has its own lattice and elastic constants, and its cutoff's middle is 450 eV in r²SCAN, 390 eV in HSE06 and 390 eV in PBEsol. Each relaxed cell was searched for lower electronic states. A strained one starts from the unstrained structure and magnetic order, so another form may come lower under strain. Dipoles come from the stress less the perfect supercell's, averaged over the defect's own symmetry. Charged formation energies have Kumagai and Oba's correction, with r²SCAN's static permittivity and its slope in the strain. Their dipoles take the band edge's own slope, in place of the program's estimated offset. A barrier is a plain difference of energies.", "known_error": "This kind missed its check against measurements. The main methods missed five measured migration volumes, all small, by 93% of their mean size on average. Only one was in a host with a gap, germanium, where r²SCAN has the right sign but over twice the size. No saddle's anisotropy was checked. A migration volume can depend on the supercell's size, mostly in oxides and Ge. In r²SCAN a larger supercell changed 13 of 77 migration volumes by over 10% and 0.5 Å³, with a median of 19% among those. Ten of them were among the 32 in oxides, and two among the five in Ge.", "definitions": "Strain and stress are positive in tension. The conventional cell's a lies along x and its b in the plane of x and y, and tensors are listed as xx, yy, zz, yz, xz and xy. The elastic dipole is minus the formation energy's slope in the strain, with the atoms' chemical potentials fixed. The relaxation volume is that energy's slope in the pressure, where 1 Å³ is 6.24 meV/GPa. It's the crystal's change of volume at a fixed number of sites. An atom's listed neighbours are only its nearest, and may leave out bonds that are over about a tenth longer. A charged defect's values depend on where its electrons go, and have the Fermi level tied to the valence band's top unless they name the conduction band. Where a strain splits either edge, dipoles and slopes take its mean. The barrier is the saddle's energy over the lowest form's, which needn't lie beside it, and leaves out the defect's formation. The migration dipole is the saddle's less the mean over the lowest form's orientations, and a positive migration volume means that pressure raises the barrier. Under biaxial strain the crystal is a film on the named plane with a free face, and under uniaxial stress a bar along the named direction with free sides, both by linear elasticity. Slopes are for the printed orientation under each equivalent plane or direction. The series takes at each sign the one that lowers the energy most, as if the defect could turn, and does so for the form and the saddle separately, so it gives the easiest copy of this hop, which needn't be enough for long-range travel. The barrier's slopes hold only while a strain splits the lowest form's orientations by less than kT.", "notes": ["Another saddle on the path lay within 0.15 eV of this one, and could become the highest under strain.", "This charge needn't be the stable one at a given Fermi level."], "host_crystal": {"space_group": "F-43m", "a_b_c_Å": {"r²SCAN": [6.132, 6.132, 6.132], "HSE06": [6.141, 6.141, 6.141], "PBEsol": [6.111, 6.111, 6.111]}, "volume_per_atom_Å3": {"r²SCAN": 28.82, "HSE06": 28.94, "PBEsol": 28.53}, "bulk_modulus_GPa": {"r²SCAN": 54, "HSE06": 54, "PBEsol": 48}, "elastic_constants_in_r²SCAN_GPa": {"C11": 87, "C12": 37, "C44": 44}, "band_gap_eV": {"r²SCAN": 0.42, "HSE06": 0.73}, "gap_under_pressure_meV_per_GPa": {"r²SCAN": 141.1, "HSE06": 153.1}}, "lowest_form": {"charge": 1, "net_spin_μB": 0, "structure_in_r²SCAN": {"point_group_within_0.04_Å": "3m", "in_words": "One Cu lies between the sites, with 3 Ga at 2.59 Å and 3 Sb at 2.64 Å.", "nearest_atoms_Å": ["Cu 0.00 0.00 0.00", "Ga -2.31 -0.82 -0.82", "Ga 0.82 2.31 -0.82", "Ga 0.82 -0.82 2.31", "Sb -0.74 0.74 -2.42", "Sb -0.74 -2.42 0.74", "Sb 2.42 0.74 0.74"]}, "Bader_charges_and_volumes_in_r²SCAN": "Cu +0.10 e and 16.3 Å³; the perfect host's Ga +0.38 e and 20.9 Å³; the perfect host's Sb -0.38 e and 36.8 Å³", "elastic_dipole_eV": {"r²SCAN": [4.0, 4.0, 4.0, 0.5, -0.5, -0.5], "HSE06": [4.1, 4.1, 4.1, 0.3, -0.3, -0.3]}, "relaxation_volume_Å3": {"r²SCAN": 11.9, "HSE06": 12.2}, "relaxation_volume_with_the_Fermi_level_at_the_conduction_band_Å3": {"r²SCAN": 34.6, "HSE06": 36.7}}, "saddle": {"charge": 1, "net_spin_μB": 0, "structure_in_r²SCAN": {"point_group_within_0.04_Å": "mm2", "in_words": "One Cu lies between the sites, with 2 Ga at 2.56 Å, 1 Sb at 2.77 Å and 2 Ga at 2.86 to 2.87 Å.", "nearest_atoms_Å": ["Cu 0.00 0.00 0.00", "Ga -1.23 -1.58 -1.58", "Ga -1.24 1.58 1.58", "Sb -2.77 0.00 0.00", "Ga 1.88 1.52 -1.53", "Ga 1.88 -1.53 1.52"]}, "Bader_charges_and_volumes_in_r²SCAN": "Cu +0.22 e and 15.4 Å³", "elastic_dipole_eV": {"r²SCAN": [2.9, 2.5, 2.5, 0.1, 0.0, 0.0], "HSE06": [2.6, 2.5, 2.5, 0.1, 0.0, 0.0]}, "relaxation_volume_Å3": {"r²SCAN": 7.9, "HSE06": 7.5}, "relaxation_volume_with_the_Fermi_level_at_the_conduction_band_Å3": {"r²SCAN": 30.5, "HSE06": 32.0}}, "hop": {"largest_moves_between_its_ends": "Cu by (0.0, 1.5, -1.5) Å", "barrier_eV": {"r²SCAN": 0.23, "HSE06": 0.13, "PBEsol": 0.17}, "migration_dipole_eV": {"r²SCAN": [-1.1, -1.5, -1.5, 0.1, 0.0, 0.0], "HSE06": [-1.5, -1.6, -1.6, 0.1, 0.0, 0.0], "PBEsol": [-1.3, -1.6, -1.6, 0.2, 0.0, 0.0]}, "migration_volume_Å3": {"r²SCAN": -4.1, "HSE06": -4.7, "PBEsol": -5.0}, "slopes_of_the_barrier": {"meV_per_%_of_biaxial_strain": {"(0 0 1), (0 1 0)": {"r²SCAN": 13, "HSE06": 18, "PBEsol": 14}, "(1 0 0)": {"r²SCAN": 20, "HSE06": 19, "PBEsol": 19}}, "meV_per_%_of_strain_under_uniaxial_stress": {"[1 1 0], [1 -1 0], [1 0 -1], [1 0 1]": {"r²SCAN": 6, "HSE06": 9, "PBEsol": 7}, "[0 1 1]": {"r²SCAN": 9, "HSE06": 8, "PBEsol": 7}, "[0 1 -1]": {"r²SCAN": 11, "HSE06": 10, "PBEsol": 11}}}, "classical_rates_with_an_assumed_prefactor_of_1e13_per_s": {"at_400_°C": "A method's barrier is under 3 kT, so such a rate doesn't apply."}}, "agreement_of_the_methods": "Each of the defect's volumes and slopes has 2 to 3 methods. Of the 10 that aren't close to zero, they agree on every sign, and their range is a median 6% of the largest size.", "series_in_r²SCAN": {"hydrostatic_pressure": {"volume_change_%": [-1.5, 0.0, 1.5], "pressure_GPa": [0.83, 0.0, -0.77], "lowest_form": {"mean_distance_from_Cu_to_its_3_nearest_Ga_Å": [2.576, 2.588, 2.601]}, "saddle": {"mean_distance_from_Cu_to_its_4_nearest_Ga_Å": [2.696, 2.712, 2.729]}, "barrier_eV": [0.204, 0.226, 0.245]}, "biaxial_strain_on_(0 0 1)_unless_another_is_named": {"strain_%": [-2.0, -1.0, 0.0, 1.0, 2.0], "stress_GPa": [-1.99, -0.96, 0.0, 0.89, 1.71], "volume_change_per_unit_strain": 1.15, "lowest_form": {"mean_distance_from_Cu_to_its_3_nearest_Ga_Å": [2.568, 2.579, 2.588, 2.598, 2.607]}, "saddle": {"plane": ["(1 0 0)", "(1 0 0)", null, "(0 0 1)", "(0 0 1)"], "mean_distance_from_Cu_to_its_4_nearest_Ga_Å": [2.7, 2.706, 2.712, 2.729, 2.749]}, "barrier_eV": [0.176, 0.203, 0.226, 0.235, 0.235]}, "uniaxial_stress_along_[1 1 0]_unless_another_is_named": {"strain_%": [-1.0, 0.0, 1.0], "stress_GPa": [-0.92, 0.0, 0.87], "volume_change_per_unit_strain": 0.56, "lowest_form": {"direction": ["[1 1 0]", null, "[1 -1 0]"], "mean_distance_from_Cu_to_its_3_nearest_Ga_Å": [2.58, 2.588, 2.589]}, "saddle": {"direction": ["[0 1 -1]", null, "[1 1 0]"], "mean_distance_from_Cu_to_its_4_nearest_Ga_Å": [2.708, 2.712, 2.721]}, "barrier_eV": [0.219, 0.226, 0.236]}}, "run_times": ["r²SCAN relaxation and search for lower states of the perfect supercell, in the DFT code (256 atoms): 336 s on 32 vCPUs (Intel Xeon).", "r²SCAN relaxation and search for lower states, in the DFT code (257 atoms): 911 s on 32 vCPUs (AMD EPYC 9755).", "r²SCAN relaxations and searches for lower states under strain of the perfect supercell, in the DFT code, 6 runs (256 atoms): 1,083 to 2,078 s each on 32 vCPUs (AMD EPYC 9755).", "r²SCAN relaxations and searches for lower states under strain, in the DFT code (257 atoms): 6,056 s on 32 vCPUs (AMD EPYC 9755).", "r²SCAN saddle search and search for lower states, in the DFT code (257 atoms): 2,998 s on 32 vCPUs (AMD EPYC 9755).", "r²SCAN saddle searches and searches for lower states under strain, in the DFT code (257 atoms): 6,763 s on 32 vCPUs (AMD EPYC 9755).", "HSE06 relaxation and search for lower states of the perfect supercell, in the DFT code (256 atoms): 101 s on one H100.", "HSE06 relaxation and search for lower states, in the DFT code (257 atoms): 126 s on one H100.", "HSE06 saddle search and search for lower states, in the DFT code (257 atoms): 133 s on one H100.", "PBEsol relaxation and search for lower states of the perfect supercell, in the DFT code (256 atoms): 371 s on 32 vCPUs (AMD EPYC 9755).", "PBEsol relaxation and search for lower states, in the DFT code (257 atoms): 487 s on 32 vCPUs (AMD EPYC 9755).", "PBEsol saddle search and search for lower states, in the DFT code (257 atoms): 508 s on 32 vCPUs (AMD EPYC 9755)."]}